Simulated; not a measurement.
{"formula": "ZnCr2GeO6", "space_group": "R3", "property": "magnetic ordering temperature, exchange couplings and magnons", "method": {"name": "r²SCAN+U (U = 1 eV on Cr) fit to collinear orders' energies, with a classical Monte Carlo", "program": "The DFT code and UppASD 6.0.2", "known_error": "On oxides and fluorides with a U it was mostly too low, and came within a quarter of the measured ordering temperature for 7 of 9 in our first test but only 1 of 11 in a second, where it gave 0.1 to 2 times the measured one, and it was far too high for a ferromagnetic iodide."}, "notes": ["The couplings are from the energies of collinear orders, with the relaxed crystal held. 14 runs were made, in cells of up to 20 atoms. The k-meshes have 49 to 98 points.", "The Curie–Weiss temperature is much rougher than an ordering temperature, and can have the wrong sign where couplings compete.", "A coupling's neighbours are the number of such pairs that an atom of its first site has, on average.", "With the same couplings, quantum spins S would have mean-field and Curie–Weiss temperatures (S + 1)/S times as large as these classical ones.", "With a U the couplings and magnons may still be too strong. Classical spins order too low, which can hide that in the temperature.", "An element's sites are numbered as they come in the structure.", "The remaining notes are on the crystal's structure and ground state.", "In our tests on oxides, the gap in r²SCAN with a U missed measured ones by 0.5 eV on average, and was about as often too wide as too narrow.", "r²SCAN+U can choose the wrong magnetic order, or give one to a crystal that really has none."], "structure": {"cell": {"a": 5.007, "c": 13.548}, "sites": [["Zn", "3a", 0, 0, 0], ["Cr", "3a", 0, 0, 0.2141], ["Cr", "3a", 0, 0, 0.7197], ["Ge", "3a", 0, 0, 0.519], ["O", "9b", 0.0085, 0.3534, 0.791], ["O", "9b", 0.0512, 0.6827, 0.2836]], "relaxed_in": "r²SCAN+U (U = 1 eV on Cr)", "starting_structure": "a calculated one from the Alexandria database"}, "values": {"curie_temperature_K": 35, "mean_field_temperature_K": 54, "curie_weiss_temperature_K": 54, "model_keeps_the_order": true, "magnon_bandwidth_meV": 22, "spin_wave_stiffness_meV_Å2": 16, "exchange_stiffness_pJ_per_m": 0.4, "mean_spins_with_what_they_induce_μB": {"Cr1": 3.0, "Cr2": 3.0}, "chief_couplings": [{"pair": "Cr1–Cr2", "distance_Å": 3.62, "neighbours": 3, "J_meV": 2.59}, {"pair": "Cr1–Cr2", "distance_Å": 3.71, "neighbours": 3, "J_meV": 3.06}, {"pair": "Cr1–Cr2", "distance_Å": 6.18, "neighbours": 3, "J_meV": -0.05}, {"pair": "Cr1–Cr1", "distance_Å": 5.01, "neighbours": 6, "J_meV": -0.41}, {"pair": "Cr2–Cr2", "distance_Å": 5.01, "neighbours": 6, "J_meV": -0.14}, {"pair": "Cr2–Cr2", "distance_Å": 5.36, "neighbours": 6, "J_meV": -0.36}]}, "ground_state": {"method": "r²SCAN+U", "program": "dft", "energy_above_hull_meV_per_atom": 66, "magnetic_order": "ferromagnetic"}, "notes_on_the_results": {"notes": ["They are fitted to E = −Σ J e·e over pairs of unit vectors, so a positive J favours parallel spins. There are 7 couplings, out to 6.2 Å, which take in those of longer bonds. Of the couplings, 1 is too small to tell from none, and taken as none. The fit misses the energies by 0.05 meV per spin, where those energies span 17 meV per spin.", "All of one atom's couplings add up to: Cr1 +14.3, Cr2 +13.8 meV.", "In the model this order is stable against every small turn, so no spiral, canting or other order lies lower.", "The magnons are from linear spin-wave theory without anisotropy. Their stiffness is the geometric mean of three principal values that run from 14 to 21 meV Å²."]}, "run_times": {"this_property": ["r²SCAN+U single point, 7 runs (spin-polarised): from 9 s (10 atoms, 98 k-points) to 18 s (20 atoms, 49 k-points) on 4 vCPUs (AMD EPYC), summing to 93 s.", "r²SCAN+U single point, 7 runs (20 atoms, spin-polarised): from 10 s to 15 s (both of those: 54 k-points) on 16 vCPUs (AMD EPYC), summing to 88 s.", "UppASD, classical Heisenberg Monte Carlo temperature scan with the model's ground state and spin waves (2 spins and 18 couplings per cell, supercells of some thousands of spins): 22 s on 16 vCPUs (AMD EPYC).", "Together these used 36 vCPU-minutes."]}}